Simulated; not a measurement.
{"formula": "Tm2CdS4", "space_group": "Fd-3m", "property": "relaxed structure and ground state", "method": {"name": "RPBE", "program": "our DFT code", "in_general": "The crystal is relaxed with density functional theory in our DFT code, a plane-wave PAW code, using RPBE, a GGA functional, with spin. DFT starts from a learned potential's guess (PET-MAD or PET-OMat) where that lies near the starting structure, and from the starting structure too where the guess goes far. A few collinear magnetic orders are tried wherever a moment survives, and the relaxation keeps the starting symmetry unless such an order lowers it. All this is at 0 K, for perfectly ordered crystals, without zero-point energy, spin–orbit coupling, a Hubbard U or long-range dispersion forces.", "caveats": ["Tm's empty 4f level may really lie below the conduction band, and narrow the gap.", "Holding 4f in the core can leave false steps in formation energy against La and Lu, which keep it in the valence. We haven't measured them in RPBE. A frozen 4f shell overstates the lanthanides' contraction. In our r²SCAN tests against measured cells, insulators' volumes were typically 2% too large with Pr or Nd and 1 to 2% too small with Dy to Tm, against 0.5% too large with Y, La or Lu.", "Our PAW files hold the 4f electrons of Tm in the core, as those of a trivalent ion, so its 4f moments and levels are left out unless a method treats that shell by name."]}, "notes": ["Tm is calculated as trivalent, with its 4f electrons held in the core, so their moment and levels are left out. Its PAW file is pslibrary's, regenerated by Quantum ESPRESSO 7.5's atomic code with an added f projector that was set by agreement with VASP.", "Holding 4f in the core can leave false steps in formation energy against La and Lu, which keep it in the valence. We haven't measured them in RPBE. A frozen 4f shell overstates the lanthanides' contraction. In our r²SCAN tests against measured cells, insulators' volumes were typically 2% too large with Pr or Nd and 1 to 2% too small with Dy to Tm, against 0.5% too large with Y, La or Lu. Tm's empty 4f level may really lie below the conduction band, and narrow the gap."], "values": {"volume_Å3_per_atom": 25.8, "density_g_per_cm3": 5.32, "formation_energy_eV_per_atom": -1.647, "band_gap_eV": 1.29, "least_direct_gap_eV": 1.29, "magnetic_order_without_4f_moments": "none"}, "structure": {"origin_choice": 2, "cell": {"a": 11.306}, "sites": [["Tm", "16c", 0, 0, 0], ["Cd", "8b", 0.375, 0.375, 0.375], ["S", "32e", 0.2414, 0.2414, 0.2414]], "relaxed_in": "RPBE", "starting_structure": "a calculated one from the Materials Project", "before_relaxation": {"space_group": "Fd-3m", "origin_choice": 2, "cell": {"a": 11.115}, "sites": [["Tm", "16c", 0, 0, 0], ["Cd", "8b", 0.375, 0.375, 0.375], ["S", "32e", 0.242, 0.242, 0.242]]}}, "notes_on_the_results": {"notes": ["Relaxed Tm₂CdS₄: space group Fd-3m, 14 atoms in the primitive cell, 25.80 Å³ per atom, 5.32 g/cm³", "Neighbours: Tm has 6 S at 2.73 Å [TmS₆ octahedron, angles 86 to 94°]. Cd has 4 S at 2.62 Å [CdS₄ tetrahedron]. S has 1 Cd at 2.62 Å and 3 Tm at 2.73 Å. The shortest Tm–Tm distance is 4.00 Å.", "Formation energy: −1.647 eV per atom, from hcp Tm (space group P6_3/mmc), hcp Cd (space group P6_3/mmc) and orthorhombic S₈ (space group Fddd).", "Magnetism: no moments survive from a start with parallel spins. Tm's 4f moment is left out, since its 4f electrons are held in the core.", "Band gap (RPBE): 1.29 eV, direct, at Γ."]}, "run_times": {"this_calculation": ["The learned potential PET-OMat, first guess at the structure, which DFT may not use (14 atoms): 7 s on 4 vCPUs (AMD EPYC).", "Our DFT code, RPBE single point, 2 runs (14 atoms): 5 s (5×5×5 k-mesh) and 8 s (3×3×3 k-mesh, spin-polarised) on 4 vCPUs (AMD EPYC).", "Our DFT code, RPBE relaxation (14 atoms, 3×3×3 k-mesh, 8 steps): 24 s on 4 vCPUs (AMD EPYC).", "Our DFT code, RPBE single point with band energies, 2 runs (14 atoms, 3×3×3 k-mesh): 4 s (bands at 2 k-points) and 7 s (bands at 20 k-points) on 4 vCPUs (AMD EPYC).", "Together these used 3.7 vCPU-minutes."]}}